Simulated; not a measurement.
{"material": "amorphous Sn₇₈Ga₁₃Zn₉ oxide", "family": "amorphous oxide semiconductors", "design": {"base": "Sn", "second": "Zn", "second_percent": 9, "third": "Ga", "third_percent": 13, "fourth": null, "fourth_percent": 0}, "nominal_atomic_percent": {"Ga": 4.57, "O": 64.85, "Sn": 27.42, "Zn": 3.16}, "method": "The learned potential PET-MAD-S 1.6 cooled 6 melts of about 98 atoms (starting temperature 3100 to 3700 K) at 68 to 82 K/ps, with its pressure corrected to DFT's, to 45% of their starting temperature, and then to 300 K in a few ps. r²SCAN+rVV10 then relaxed each glass's atoms and volume at 0 K. Springs kept the hot anions from pairing. So fast a quench leaves more disorder than a real glass has, and the composition may really crystallise or unmix. VASP then calculated the cells in r²SCAN+rVV10 at one k-point, without spin. A cell counts as relaxed if no force is over 0.15 eV/Å. A learned potential proposes how the ions follow a strain or a field, and directions in which it slides are pinned. That can leave one cell's modulus a fifth too high. The moduli are Voigt's averages, an upper bound. Neighbours are counted within 1.32 times the cation's usual distance to its three nearest anions, and their means are over the cations. The mean bond length averages each kind of bond's median. The formation energy is from the elements' crystals and molecules, whose runs had their own cutoff and k-meshes, with no correction. The electrons' responses are plain r²SCAN's. ε∞ is from our DFT code, by perturbation theory on a 3×3×3 mesh, with the cells as VASP had relaxed them. The ions' part of κ is VASP's, with Born charges from a finite field at one k-point. The spectrum is VASP's, of independent electrons on a 3×3×3 mesh, with the empty bands raised by HSE06's shift. Tauc's line is fitted where α is 30,000 to 200,000 per cm, and no gap is given where it ends well below the cells' lowest transitions. The index is at 633 nm, from our DFT code's ε∞, with that spectrum's dispersion.", "check_against_measurements": {"summary": "Against measurements on dense films and bulk glasses of oxides and oxynitrides, this method's mean error, and its root-mean-square error in a change, were: density 1% low and 5% (45 cases); Young's modulus 18% low and 21% (29 cases); index 1% high and 3% (34 cases); dielectric constant κ 3% low and 37% (76 cases); Tauc gap 13% low and 23% (31 cases, and 1 with no value). Over amorphous materials of all sorts, they were 1% high and 2% for 50 bond lengths, and 1% high and 13% for 53 coordination numbers. No formation energy or thermal conductivity was compared. Those cases had ε∞ from VASP's finite field at one k-point, so the index and κ with our DFT code's ε∞ haven't been compared with measurements.", "properties": {"density": {"bar": "met", "least_change_taken_as_resolved": "12%"}, "Young's modulus": {"bar": "missed, with an error in a change of 21% (23% among films), against a bar of 11% and 64% for predicting no change", "least_change_taken_as_resolved": "26%"}, "refractive index": {"bar": "missed, with an error in a change of 4.1% among films, against a bar of 3.5% and 19% for predicting no change", "least_change_taken_as_resolved": "7%"}, "dielectric constant κ": {"bar": "missed, with an error in a change of 37% (45% among films), against a bar of 15% and 90% for predicting no change", "least_change_taken_as_resolved": "57%"}, "mean bond length": {"bar": "missed, with an error in a change of 2.7% among films, against a bar of 2% and 22% for predicting no change", "least_change_taken_as_resolved": "4%"}, "mean coordination number": {"bar": "missed, with an error in a change of 13% (15% among films), against a bar of 10% and 69% for predicting no change", "least_change_taken_as_resolved": "17%"}}}, "density_g_per_cm3": {"mean": 6.404, "standard_error": 0.042, "cells": 6}, "youngs_modulus_gpa": {"mean": 128.26, "standard_error": 3.606, "cells": 6}, "refractive_index": {"mean": 2.125, "standard_error": 0.012, "cells": 4}, "static_dielectric_constant": {"mean": 14.383, "standard_error": 0.502, "cells": 4}, "mean_coordination": {"mean": 5.638, "standard_error": 0.046, "cells": 6}, "mean_bond_length_angstrom": {"mean": 2.047, "standard_error": 0.003, "cells": 6}, "formation_energy_ev_per_atom": {"mean": -1.756, "standard_error": 0.003, "cells": 6}, "reuss_lower_bound_on_youngs_modulus_gpa": 119.715, "neighbours": {"Ga": {"O": {"number": 4.808, "median_distance_angstrom": 1.917}}, "O": {"Ga": {"number": 0.327, "median_distance_angstrom": 1.917}, "Sn": {"number": 2.495, "median_distance_angstrom": 2.066}, "Zn": {"number": 0.233, "median_distance_angstrom": 2.027}}, "Sn": {"O": {"number": 5.883, "median_distance_angstrom": 2.066}}, "Zn": {"O": {"number": 4.684, "median_distance_angstrom": 2.027}}}, "notes_on_the_results": {"remarks": ["HSE06's highest filled and lowest empty levels at Γ, which may be a defect's, lie 2.12, 2.44, 2.35, 2.36 eV apart in the cells. It puts the six levels on each side of the gap 1.15 eV further apart, on average, than r²SCAN does.", "No Tauc gap is given, since the fitted line ends below the cells' lowest transitions.", "The cells' own indices are 2.153, 2.102, 2.136, 2.109, and those cells' mean density is 6.431 g/cm³."]}, "run_times": ["r²SCAN response to a field in our DFT code, 4 runs (97 to 102 atoms): 26 to 32 s each on one H100."]}